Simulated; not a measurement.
{"formula": "Rb3La2PuSe6", "space_group": "C2/m", "property": "effective masses", "method": {"name": "r²SCAN+rVV10 without spin–orbit coupling or phonons, as the bare bands' conductivity masses, averaged over each edge's carriers at 300 K", "program": "The DFT code and BoltzTraP2 26.3.1"}, "notes": ["A carrier's mass is the harmonic mean over directions.", "The distance to the next band is the least at one k-point, among the states within 0.1 eV of the edge.", "A density-of-states mass is that of one band with both spins which would hold as many carriers.", "The moments are held in their order, which a real crystal may have lost at 300 K. Another order, even of nearly the same energy, can halve or double a heavy mass.", "Values are capped at 50 mₑ. A heavier mass is only rough, and the interpolation's noise can make it far too light.", "In reality an actinide's 5f bands are much changed by spin–orbit coupling and by correlation, which are left out, so the figures for any edge that is made of them are only a rough guide.", "Coordinates of k are in the reciprocal axes of the conventional cell.", "The remaining notes are on the crystal's structure and ground state.", "A partly filled 5f shell has several states in r²SCAN, and a calculation can end in one that is up to 0.1 eV per atom above the lowest, with another gap and another ranking of the magnetic orders.", "r²SCAN puts the filled 5f levels of plutonium too high and the empty ones too low, so the real gap may be much wider than r²SCAN's.", "With spin–orbit coupling a gap in r²SCAN+rVV10 is usually too narrow, so it needn't be nearer the real one than the gap without.", "r²SCAN+rVV10 can choose the wrong magnetic order, or give one to a crystal that really has none."], "caution": "Some of these results are doubtful; see the notes after them.", "values": {"electron_mass_mₑ": 28, "electron_masses_by_direction_mₑ": {"along b": 12, "at 8° from a": "over 50", "at 8° from the normal to the ab plane": "over 50"}, "electron_density_of_states_mass_mₑ": 13, "effective_density_of_conduction_states_at_300_K_per_cm3": 1.2e+21, "conduction_bottom_at": "near k = (0, 0.72, 0)", "distance_to_the_next_conduction_band_of_its_spin_eV": 0.0, "distance_to_the_conduction_bottom_of_the_other_spin_eV": 0.66, "hole_mass_mₑ": "over 50", "hole_masses_by_direction_mₑ": {"at 15° from a": "over 50", "at 15° from the normal to the ab plane": "over 50", "along b": "over 50"}, "hole_density_of_states_mass_mₑ": 15, "effective_density_of_valence_states_at_300_K_per_cm3": 1.5e+21, "valence_top_at": "near k = (0, 0.72, 0)", "distance_to_the_next_valence_band_of_its_spin_eV": 0.1, "distance_to_the_valence_top_of_the_other_spin_eV": 1.06}, "structure": {"cell": {"a": 7.636, "b": 13.184, "c": 8.271, "beta": 107.92}, "sites": [["Rb", "2a", 0, 0, 0], ["Rb", "4g", 0, 0.3319, 0], ["La", "4h", 0, 0.1665, 0.5], ["Pu", "2d", 0, 0.5, 0.5], ["Se", "4i", 0.2407, 0, 0.7035], ["Se", "8j", 0.2312, 0.3367, 0.7028]], "relaxed_in": "r²SCAN+rVV10", "starting_structure": "a calculated one from the Alexandria database"}, "ground_state": {"method": "r²SCAN+rVV10", "program": "dft", "energy_above_hull_meV_per_atom": 1, "magnetic_order": "ferromagnetic", "kind_of_order_is_decided_in_this_method": false}, "notes_on_the_results": {"notes": ["Electrons, whose edge lies at a point near k = (0, 0.72, 0): 12.4 mₑ along b, 59 at 8° from a and 130 at 8° from the normal to the ab plane, with a harmonic mean of 28.4. Their density-of-states mass, that of one band with both spins which would hold as many carriers as all their valleys do, is 13.3 mₑ. At the edge's own wavevector, the next band of its spin lies 0.10 eV higher. Among the states within 0.1 eV of the edge, that vertical distance falls to zero. The other spin's edge lies about 0.66 eV higher.", "Holes, whose edge lies at a point near k = (0, 0.72, 0): 150 mₑ at 15° from a, 300 at 15° from the normal to the ab plane and 620 along b, with a harmonic mean of 260. Their density-of-states mass, that of one band with both spins which would hold as many carriers as all their valleys do, is 15.3 mₑ. At the edge's own wavevector, the next band of its spin lies 0.17 eV lower. Among the states within 0.1 eV of the edge, that vertical distance falls to about 0.10 eV. The other spin's edge lies about 1.06 eV lower.", "HSE06 puts the conduction bottom at zone-boundary point k = (0, 1, 0), so the electrons' masses may differ from these.", "HSE06 puts the valence top at Γ, so the holes' masses may differ from these.", "The gap of these bands, 0.99 eV, is well under HSE06's, 2.47, so their edges may be other states than the real ones, or have other shapes.", "The remaining notes are on the crystal's structure and ground state.", "The ground state's moments on plutonium are the spins alone, without the orbital moments that spin–orbit coupling brings. The real moments on plutonium, and their order, may be quite different, or they may vanish.", "The magnetic order is undecided, since the lowest states are too close to rank with confidence."], "on_the_method": {"known_error": "We have no test on magnets or on bands as narrow as its electrons' and holes', whose masses depend strongly on the functional, and whose real carriers often hop as small polarons."}}, "run_times": {"this_property": ["r²SCAN+rVV10 single point with band energies, 5 runs (12 atoms, 128 k-points, spin-polarised): from 1.9 min (bands at 105 k-points) to 5.7 min (bands at 320 k-points) on 16 vCPUs (Intel Xeon), summing to 16 min.", "BoltzTraP2, band interpolation and Boltzmann transport (12 atoms, 6 bands, 125 irreducible k-points): 3 s on 4 vCPUs (AMD EPYC).", "Together these used 4.2 vCPU-hours."]}}